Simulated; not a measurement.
{"formula": "NaV2O5", "space_group": "Pmn2_1", "property": "orbital make-up of the electronic states", "method": {"name": "r²SCAN+U (U = 1 eV on V), with Löwdin's projections of the states", "program": "our DFT code", "known_error": "In our tests on eleven compounds of Cr to Ni, VASP's U, which acts on other orbitals than our DFT code's, gave the d states 1 to 9 points more of the valence edge, in one made the lowest empty state another band's, and moved the d states' centre up by up to 0.4 eV and the anion's p down by up to 0.6 in the five where those were compared, while another choice of orbitals often changes a share by 10 to 60% of itself."}, "notes": ["Our DFT code projects the states on free atoms' orbitals, made orthogonal by Löwdin's method, and our own script averages over energy, so counts and shares are approximate.", "A shell's centre is the mean energy of the middle 80% of its filled states, over all its element's atoms, and its marks are the means around their 10% and 90% points. Its count includes its share of the bonds, so a formally empty shell has one too.", "What a shell has below the lowest energy that is counted, as in the 2s bands of N, O and F, is left out, so its count can be short.", "Energies are from the valence-band top, and states are counted down to −12 eV. A shell may have gaps between its marks, so its centre is a mean and needn't be a level. Weight in a distant band can pull a mark far out, and the centre too.", "The U lowers the filled states of the shell that it acts on and raises the empty ones, so these figures depend on its size.", "The shares of the highest filled and the lowest empty state are means over any states that are degenerate with them. Those within 0.3 eV can differ, since a flatter band nearby can outweigh that state.", "The rest of the states lies in shells that aren't named, such as most elements' outer s, or in no orbital, as between the atoms. Most metals' empty p shells aren't projected on, so their neighbours' counts and shares take in part of that weight.", "The remaining notes are on the crystal's structure and ground state.", "r²SCAN+U can choose the wrong magnetic order, or give one to a crystal that really has none.", "A U can give moments to a compound with one d electron that really has none, as it does the metal SrVO₃, and VO₂, whose ions really pair."], "caution": "The crystal's structure or ground state is in some doubt; see the notes after the results.", "values": {"filled_shells": {"V 3d": {"electrons_per_atom": 3.0, "centre_eV": -4.44, "lower_mark_eV": -6.2, "upper_mark_eV": -0.7}, "O 2p": {"electrons_per_atom": 4.8, "centre_eV": -4.12, "lower_mark_eV": -6.0, "upper_mark_eV": -2.6}}, "shares_within_0.3_eV_of_the_valence_band_top_percent": {"V 3d": 84, "O 2p": 15, "the rest": 1}, "shares_within_0.3_eV_of_the_conduction_band_bottom_percent": {"V 3d": 71, "O 2p": 26, "the rest": 3}, "shares_of_the_highest_filled_state_percent": {"V 3d": 78, "O 2p": 20, "the rest": 2}, "shares_of_the_lowest_empty_state_percent": {"V 3d": 73, "O 2p": 24, "the rest": 3}}, "structure": {"cell": {"a": 3.592, "b": 4.828, "c": 11.264}, "sites": [["Na", "2a", 0, 0.1389, 0], ["V", "2a", 0, 0.388, 0.3529], ["V", "2a", 0, 0.3943, 0.6556], ["O", "2a", 0, 0.0567, 0.372], ["O", "2a", 0, 0.0639, 0.6392], ["O", "2a", 0, 0.4834, 0.8268], ["O", "2a", 0, 0.4901, 0.1825], ["O", "2a", 0, 0.5211, 0.5087]], "relaxed_in": "r²SCAN+U (U = 1 eV on V)", "starting_structure": "a calculated one from the Materials Project"}, "ground_state": {"method": "r²SCAN+U", "program": "our DFT code", "energy_above_hull_meV_per_atom": 0, "magnetic_order": "antiferromagnetic"}, "notes_on_the_results": {"notes": ["The remaining notes are on the crystal's structure and ground state.", "The electrons with a U may settle in several states, and this is the lowest that a search found in this cell."]}, "run_times": {"this_property": ["Our DFT code, r²SCAN+U single point with density of states (32 atoms, 75 k-points, 500-point k-mesh for the density of states, spin-polarised): 6.2 min on 16 vCPUs (AMD EPYC)."]}}